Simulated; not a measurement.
{"formula": "K2NiF4", "space_group": "I4/mmm", "property": "effective masses", "method": {"name": "r²SCAN+U without spin–orbit coupling or phonons, as the bare bands' conductivity masses, averaged over each edge's carriers at 300 K", "program": "The DFT code and BoltzTraP2 26.3.1"}, "notes": ["A carrier's mass is the harmonic mean over directions.", "The distance to the next band is the least at one k-point, among the states within 0.1 eV of the edge.", "The moments are held in their order, which a real crystal may have lost at 300 K. Another order, even of nearly the same energy, can halve or double a heavy mass.", "Values are capped at 50 mₑ. A heavier mass is only rough, and the interpolation's noise can make it far too light.", "These masses can depend strongly on the U, and with the same U two codes differed by a quarter in one of our tests. Real carriers in such a crystal may hop as small polarons, which are left out.", "The remaining notes are on the crystal's structure and ground state.", "In our tests on five chlorides and bromides, the gap in r²SCAN with a U was up to 1.5 eV too narrow. We have tested no fluoride, whose gap may be several eV too narrow.", "r²SCAN+U can choose the wrong magnetic order, or give one to a crystal that really has none."], "caution": "Some of these results are doubtful; see the notes after them.", "structure": {"cell": {"a": 4.01, "c": 13.039}, "sites": [["K", "4e", 0, 0, 0.3548], ["Ni", "2a", 0, 0, 0], ["F", "4c", 0, 0.5, 0], ["F", "4e", 0, 0, 0.1539]], "relaxed_in": "r²SCAN+U (U = 2.4 eV on Ni)", "starting_structure": "a measured one from the Crystallography Open Database"}, "values": {"electron_mass_mₑ": 4.9, "electron_masses_by_direction_mₑ": {"in the ab plane": 3.2, "along c": "over 50"}, "electron_density_of_states_mass_mₑ": 7.4, "effective_density_of_conduction_states_at_300_K_per_cm3": 5e+20, "distance_to_the_next_conduction_band_of_its_spin_eV": 0.21, "hole_mass_mₑ": 40, "hole_masses_by_direction_mₑ": {"in the ab plane": 28, "along c": "over 50"}, "hole_density_of_states_mass_mₑ": 28, "effective_density_of_valence_states_at_300_K_per_cm3": 3.6e+21, "distance_to_the_next_valence_band_of_its_spin_eV": 0.0}, "ground_state": {"method": "r²SCAN+U", "program": "dft", "energy_above_hull_meV_per_atom": 0, "magnetic_order": "antiferromagnetic"}, "notes_on_the_results": {"notes": ["Electrons: 3.24 mₑ in the ab plane and 1600 along c, with a harmonic mean of 4.85. Their density-of-states mass, with all bands and valleys, is 7.36 mₑ. At the edge's own wavevector, the next band of its spin lies 0.37 eV higher. Among the states within 0.1 eV of the edge, that vertical distance falls to about 0.21 eV.", "Holes: 28.5 mₑ in the ab plane and 180 along c, with a harmonic mean of 39.6. Their density-of-states mass, with all bands and valleys, is 27.5 mₑ. At the edge's own wavevector, the next band of its spin lies 0.01 eV lower. Among the states within 0.1 eV of the edge, that vertical distance falls to zero.", "The magnetic cell is twice as large as the crystal's primitive cell. That folds the bands, so the next band can be the same one, brought from another wavevector."], "on_the_method": {"known_error": "We have no test on magnets or on bands as narrow as its electrons' and holes', whose masses depend strongly on the functional and the U, and whose real carriers often hop as small polarons."}}, "run_times": {"this_property": ["r²SCAN+U single point with band energies, 5 runs (14 atoms, 200 k-points, spin-polarised): from 7 s (bands at 1 k-point) to 31 s (bands at 320 k-points) on 16 vCPUs (AMD EPYC), summing to 98 s.", "BoltzTraP2, band interpolation and Boltzmann transport (14 atoms, 14 bands, 235 irreducible k-points): 8 s on 4 vCPUs (Intel Xeon).", "Together these used 27 vCPU-minutes."]}}